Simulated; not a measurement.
{"title": "The residual resistivity of CoAl (CsCl type) with Co on sites of Al, 2.8 for each 100 of all its sites, which is 6% of its Al sites", "composition, at.%": {"Co": 52.8, "Al": 47.2}, "the perfect crystal": "CoAl (CsCl type), Pm-3m (221)", "series": ["The residual resistivity of CoAl (CsCl type) with Co on sites of Al", "The residual resistivity of CoAl (CsCl type) with defects, about 3 for each 100 of all the crystal's sites", "The residual resistivity of aluminides with the other element on sites of Al, about 3 for each 100 of all the crystal's sites"], "method": "The Kubo–Greenwood formula, summed by our own script on the levels and velocities of plane-wave PAW DFT in VASP 6.6.1, in PBEsol, r²SCAN and LDA, all on structures that PBEsol relaxed at 400 eV on 2×2×2 k-points. Each method has one self-consistent run on each cell, on 8 other inequivalent k-points, at 400 eV, with a Gaussian smearing of 0.1 eV and the PBE PAW datasets Al and Co. The moments are collinear and began parallel, but were free to turn over, and no other magnetic order was tried. Each spin's resistivity is fitted alone, and the two are combined in parallel, as if no spin flipped. PBEsol comes first, since r²SCAN tends to overestimate metals' moments. Since weak moments are easily lost, each run's charge first settled without spin, and moments of 0.8 μB on each Co then had 20 steps of plain mixing, before Pulay's. The atoms' relaxation lacked that care, and may have had smaller moments or none. The perfect crystal was run without spin, though r²SCAN gives it moments in some of our other runs. A periodic cell conducts perfectly by itself, so each one's conductivity, as a mean over directions, was summed with an added scattering rate η of 0.1 to 0.5 eV (a Lorentzian's half width), and fitted to 1/(ρ + aη) + cη. The result is the cells' mean ρ, and the extrapolation is our own. The atoms are at rest, so it leaves out phonons, as well as grain boundaries, surfaces, spin–orbit coupling and localisation beyond the cell.", "structures found by": "Three supercells of different shapes each had 106 Co and 106 Al sites. In each, 6 random Al atoms were replaced by Co. Each cell was shaken and relaxed on the learned potential PET-MAD, and PBEsol then relaxed its atoms and its cell. The disorder is frozen in, and wasn't annealed. We didn't calculate whether the crystal would hold so much, or would hold it in this form, so a real film may instead have other defects, clusters or a second phase.", "our tests": "We compared about 680 of our results with about 3 defects for each 100 sites, in PBEsol, with the dilute limit by another method and program, which they needn't match exactly. In hosts with ample carriers, about 530 defects with no spin gave a median of 0.99 times that limit, with four fifths between 0.78 and 1.22 times, and all between 0.3 and 2.5. Another 70 weak scatterers, whose limit is under 5 µΩ·cm, gave 0.8 to 2.3 times, and 34 that were run with spin 0.2 to 1.9. In semimetals and other hosts with few carriers, 46 gave 0.1 to 3.3 times. That leaves out the cases that we call unresolved and ten whose guests lay in another place, and no larger amount was compared. The functionals share these errors, so their spread is no bound on them.", "lab check": "This method narrowly passed its lab check on crystals. r²SCAN (or PBEsol, for three with moments) was off by a factor of 1.32 on average, where our limit for passing is 1.35, against the measured residual resistivities of 21 crystals with 2 to 26% of vacancies or solutes. It gave 0.6 to 1.3 times the measured value, but 3.5 times for one nitride whose perfect crystal is unstable. It put in the right order all ten pairs that differ only in amount, and whose measured values differ by over 20%. None had interstitials or exchanged atoms, and none was of NiAl, TiN, Ru, Mo, Rh or Ir.", "doubts": ["Some of these results are doubtful; see the notes after them."], "results": {"PBEsol": {"the residual resistivity, in µΩ·cm": 65.4, "the same from each cell alone, µΩ·cm": [74.0, 66.7, 55.7], "the same from η of 0.2 to 0.6 eV, µΩ·cm": 89.5, "the same for each spin alone, along the starting moments and against them, as a mean over the cells with spin, µΩ·cm": [82, 330], "the same for the perfect crystal, which should give zero, µΩ·cm": 3.5, "states at the Fermi level, per eV and atom": 0.58, "the perfect crystal's states there": 0.36, "mean and largest size of an atom's moment, μB": [0.09, 1.65], "each cell's net moment and the sum of its atoms' moments' sizes, μB": [[18.4, 20.0], [18.6, 20.0], [18.5, 20.1]]}, "r²SCAN": {"the residual resistivity, in µΩ·cm": 79.7, "the same from each cell alone, µΩ·cm": [73.6, 91.3, 74.3], "the same from η of 0.2 to 0.6 eV, µΩ·cm": 87.0, "the same for each spin alone, along the starting moments and against them, as a mean over the cells with spin, µΩ·cm": [92, 630], "the same for the perfect crystal, which should give zero, µΩ·cm": 3.5, "states at the Fermi level, per eV and atom": 0.36, "mean and largest size of an atom's moment, μB": [0.28, 2.23], "each cell's net moment and the sum of its atoms' moments' sizes, μB": [[46.6, 59.5], [47.8, 60.8], [49.4, 59.1]]}, "LDA": {"the residual resistivity, in µΩ·cm": 76.1, "the same from each cell alone, µΩ·cm": [83.6, 78.6, 66.2], "the same from η of 0.2 to 0.6 eV, µΩ·cm": 103, "the same for each spin alone, along the starting moments and against them, as a mean over the cells with spin, µΩ·cm": [100, 300], "the same for the perfect crystal, which should give zero, µΩ·cm": 3.2, "states at the Fermi level, per eV and atom": 0.58, "the perfect crystal's states there": 0.37, "mean and largest size of an atom's moment, μB": [0.08, 1.51], "each cell's net moment and the sum of its atoms' moments' sizes, μB": [[15.3, 16.0], [15.2, 16.0], [15.4, 16.2]]}}, "the methods' range, as % of their mean": 19, "the resistivity over the number of defects for each 100 of all the sites, µΩ·cm": {"PBEsol": 23, "r²SCAN": 28, "LDA": 27}, "the relaxed cells, in PBEsol": {"density, g/cm³": 6.51, "the perfect crystal's density, g/cm³": 6.36, "swelling over the perfect crystal with as many sites, % by volume (unsure by 0.5 points or more)": -0.3, "the largest principal strain of any cell against the perfect crystal, at equal volumes, % (unsure by up to 2 points)": 0.1, "rms move of the atoms from their sites, Å": 0.02, "shortest and typical distance from an atom of the first element to the nearest of the second, Å": {"Al–Al": [2.8, 2.81], "Al–Co": [2.4, 2.44], "Co–Co": [2.38, 2.81]}}, "the first cell": {"vectors, Å": [[-0.001, -11.257, 5.633], [2.818, -5.629, -11.266], [14.079, 2.815, 2.814]], "atoms, Å": [["Al", 4.22, -9.82, -7.04], ["Al", 4.23, -15.48, -4.22], ["Al", 4.23, -12.67, -4.22], ["Al", 4.23, -12.67, -1.41], ["Al", 4.25, -9.85, -4.22], ["Al", 4.22, -9.85, -1.41], ["Al", 4.23, -9.85, 1.41], ["Al", 4.25, -9.85, 4.22], ["Al", 4.25, -7.03, -4.25], ["Al", 4.22, -7.03, -1.41], ["Al", 4.23, -7.04, 1.41], ["Al", 4.23, -7.03, 4.23], ["Al", 4.23, -4.25, -7.04], ["Al", 4.2, -4.22, -4.23], ["Al", 4.23, -4.23, -1.42], ["Al", 4.22, -4.22, 1.41], ["Al", 7.04, -9.85, -7.02], ["Al", 4.23, -12.66, 1.41], ["Al", 4.22, -1.41, -1.41], ["Al", 4.23, -1.41, 1.41], ["Al", 7.04, -15.48, -4.22], ["Al", 7.04, -12.64, -4.22], ["Al", 7.04, -12.66, -1.41], ["Al", 7.04, -9.85, -1.43], ["Al", 7.04, -9.85, 1.43], ["Al", 7.02, -7.03, -7.02], ["Al", 7.04, -7.04, -1.44], ["Al", 7.04, -7.04, 1.41], ["Al", 7.03, -7.06, 4.23], ["Al", 9.85, -12.66, -4.22], ["Al", 7.07, -4.22, -7.04], ["Al", 7.04, -4.25, -4.23], ["Al", 7.04, -4.22, -1.42], ["Al", 7.04, -4.22, 1.41], ["Al", 9.86, -9.85, -7.04], ["Al", 7.04, -12.67, 1.4], ["Al", 7.04, -1.38, -1.41], ["Al", 7.04, -1.41, 1.41], ["Al", 9.85, -7.0, -7.04], ["Al", 9.85, -4.22, -9.85], ["Al", 9.85, -12.69, -1.41], ["Al", 9.83, -9.85, -4.23], ["Al", 9.85, -9.85, -1.41], ["Al", 9.85, -9.85, 1.41], ["Al", 9.82, -9.85, 4.22], ["Al", 9.83, -7.04, -4.23], ["Al", 9.85, -7.04, -1.41], ["Al", 9.85, -7.04, 1.41], ["Al", 9.85, -7.04, 4.23], ["Al", 12.67, -12.67, -4.23], ["Al", 9.85, -4.22, -4.26], ["Al", 9.85, -4.22, -1.42], ["Al", 9.85, -4.22, 1.41], ["Al", 9.85, -4.22, 4.23], ["Al", 9.85, -1.41, -4.23], ["Al", 9.85, -1.41, -1.41], ["Al", 9.85, -1.4, 1.41], ["Al", 12.67, -7.03, -7.04], ["Al", 9.85, 1.41, 1.41], ["Al", 12.67, -12.67, -1.41], ["Al", 12.67, -9.85, -4.23], ["Al", 12.67, -9.85, -1.41], ["Al", 12.67, -9.85, 1.41], ["Al", 12.67, -9.85, 4.22], ["Al", 12.67, -7.03, -4.23], ["Al", 12.67, -7.03, -1.41], ["Al", 12.67, -7.04, 1.41], ["Al", 12.67, -7.04, 4.22], ["Al", 12.67, -7.04, 7.04], ["Al", 12.64, -4.22, -7.04], ["Al", 12.67, -4.22, -4.23], ["Al", 12.67, -4.22, -1.41], ["Al", 12.67, -4.22, 1.4], ["Al", 12.67, -4.22, 4.22], ["Al", 15.49, -9.85, -4.23], ["Al", 12.67, -1.41, -4.23], ["Al", 12.7, -1.41, -1.41], ["Al", 12.67, -1.4, 1.41], ["Al", 12.68, -1.4, 4.23], ["Al", 12.67, 1.4, 1.41], ["Al", 15.49, -4.22, -7.04], ["Al", 15.49, -12.67, -1.4], ["Al", 15.49, -9.85, -1.41], ["Al", 15.49, -9.85, 1.41], ["Al", 1.41, -12.7, 1.41], ["Al", 15.49, -7.03, -4.23], ["Al", 15.49, -7.03, -1.41], ["Al", 1.41, -9.85, -1.41], ["Al", 1.41, -9.85, 1.41], ["Al", 1.41, -9.85, 4.23], ["Al", 15.52, -4.22, -4.23], ["Al", 15.49, -4.19, -1.41], ["Al", 1.41, -7.03, -1.41], ["Al", 1.41, -7.03, 1.41], ["Al", 4.23, -12.66, -7.04], ["Al", 15.49, -1.41, -4.2], ["Al", 1.41, -4.22, -1.44], ["Al", 1.41, -4.22, 1.41], ["Al", 1.41, -1.41, -1.41], ["Al", 4.23, -7.04, -9.83], ["Co", 2.82, -11.26, -8.45], ["Co", 0.0, 0.0, 0.0], ["Co", 2.82, -14.07, -5.63], ["Co", 2.82, -14.08, -2.81], ["Co", 2.82, -11.26, -5.63], ["Co", 2.82, -11.26, -2.82], ["Co", 2.82, -11.26, 0.0], ["Co", 2.82, -11.26, 2.81], ["Co", 2.83, -8.43, -8.44], ["Co", 4.24, -7.04, -7.02], ["Co", 2.82, -8.44, -5.63], ["Co", 2.82, -8.44, -2.82], ["Co", 2.81, -8.44, 0.0], ["Co", 2.82, -8.44, 2.82], ["Co", 2.83, -5.64, -8.44], ["Co", 2.82, -5.63, -5.63], ["Co", 2.82, -5.63, -2.82], ["Co", 2.82, -5.63, 0.0], ["Co", 2.82, -5.63, 2.82], ["Co", 2.82, -2.82, -5.63], ["Co", 2.81, -2.82, -2.83], ["Co", 2.82, -2.82, 0.0], ["Co", 2.82, 0.0, 0.0], ["Co", 5.64, -14.08, -5.63], ["Co", 5.64, -14.08, -2.82], ["Co", 5.64, -11.24, -5.62], ["Co", 7.03, -9.74, -4.24], ["Co", 5.64, -11.24, -2.83], ["Co", 5.64, -11.25, 0.0], ["Co", 5.64, -11.25, 2.82], ["Co", 7.04, -9.85, 4.23], ["Co", 5.63, -8.44, -8.45], ["Co", 5.62, -8.44, -5.65], ["Co", 7.03, -7.12, -4.24], ["Co", 5.63, -8.44, -2.81], ["Co", 5.63, -8.44, 0.0], ["Co", 5.64, -8.45, 2.82], ["Co", 5.63, -8.45, 5.63], ["Co", 5.63, -5.64, -8.44], ["Co", 5.64, -5.64, -5.63], ["Co", 5.64, -5.64, -2.83], ["Co", 5.63, -5.63, 0.0], ["Co", 5.63, -5.63, 2.82], ["Co", 5.63, -2.82, -5.64], ["Co", 5.63, -2.82, -2.82], ["Co", 5.63, -2.82, 0.0], ["Co", 5.63, -2.81, 2.82], ["Co", 5.64, 0.0, -0.01], ["Co", 8.45, -14.08, -2.81], ["Co", 8.44, -11.24, -5.62], ["Co", 8.44, -11.24, -2.83], ["Co", 8.45, -11.25, 0.0], ["Co", 8.44, -11.25, 2.82], ["Co", 8.46, -8.44, -5.65], ["Co", 8.45, -8.44, -2.82], ["Co", 8.44, -8.44, 0.0], ["Co", 8.44, -8.45, 2.82], ["Co", 8.44, -8.45, 5.63], ["Co", 8.45, -5.63, -8.45], ["Co", 9.84, -4.23, -7.04], ["Co", 8.44, -5.64, -5.63], ["Co", 8.44, -5.64, -2.83], ["Co", 8.44, -5.63, 0.0], ["Co", 8.44, -5.63, 2.82], ["Co", 8.45, -2.82, -5.64], ["Co", 8.44, -2.82, -2.82], ["Co", 8.44, -2.81, 0.0], ["Co", 8.45, -2.81, 2.82], ["Co", 8.44, 0.01, 0.0], ["Co", 11.25, -14.08, -2.81], ["Co", 11.26, -11.26, -5.63], ["Co", 11.26, -11.26, -2.82], ["Co", 11.26, -11.26, 0.0], ["Co", 11.26, -11.26, 2.82], ["Co", 11.26, -8.44, -5.63], ["Co", 11.26, -8.44, -2.82], ["Co", 11.27, -8.44, 0.0], ["Co", 11.26, -8.44, 2.82], ["Co", 11.26, -8.45, 5.63], ["Co", 11.26, -5.62, -8.44], ["Co", 11.26, -5.62, -5.63], ["Co", 11.26, -5.63, -2.82], ["Co", 11.26, -5.63, 0.0], ["Co", 11.26, -5.63, 2.82], ["Co", 11.26, -5.63, 5.63], ["Co", 11.25, -2.82, -5.64], ["Co", 11.26, -2.82, -2.82], ["Co", 11.26, -2.81, 0.0], ["Co", 11.26, -2.81, 2.82], ["Co", 11.26, 0.0, -0.01], ["Co", 11.26, 0.0, 2.82], ["Co", 14.08, -14.08, -2.82], ["Co", 14.08, -11.26, -2.82], ["Co", 14.08, -11.26, 0.0], ["Co", 14.08, -11.27, 2.82], ["Co", 14.08, -8.44, -5.63], ["Co", 14.08, -8.44, -2.82], ["Co", 14.08, -8.44, 0.0], ["Co", 14.08, -8.44, 2.81], ["Co", 14.08, -8.44, 5.63], ["Co", 14.08, -5.63, -5.63], ["Co", 14.08, -5.63, -2.82], ["Co", 14.08, -5.63, 0.0], ["Co", 14.08, -5.63, 2.82], ["Co", 14.08, -5.63, 5.63], ["Co", 14.08, -2.82, -5.63], ["Co", 14.08, -2.81, -2.82], ["Co", 1.42, -4.23, -4.23], ["Co", 14.09, -2.81, -0.01], ["Co", 14.08, -2.81, 2.81], ["Co", 14.08, -0.01, -0.01], ["Co", 14.08, 0.0, 2.81]]}, "notes_on_the_results": {"doubts": ["In PBEsol and LDA a higher range of η moves the value by over 20%.", "Its moments began parallel, and its electrons' spins never flip. Unaligned moments or spin–orbit coupling could raise the value, perhaps severalfold, as in r²SCAN one spin conducts 7 times as well as the other. r²SCAN tends to overestimate metals' moments."]}, "run_times": ["relaxations with the learned potential PET-MAD, and not DFT, 4 runs (212 atoms): 19 to 42 s each on 4 vCPUs (AMD EPYC).", "PBEsol test for moments, in VASP, 4 runs (212 atoms): 1,683 to 3,086 s each on 32 vCPUs (AMD EPYC, Intel Xeon).", "PBEsol relaxation, in VASP, 4 runs (212 atoms): 513 to 11,962 s each on 32 vCPUs (AMD EPYC, Intel Xeon).", "r²SCAN single point with optical matrix elements, in VASP, 6 runs (212 atoms): 1,456 to 22,790 s each on 32 vCPUs (AMD EPYC, Intel Xeon).", "PBEsol single point with optical matrix elements, in VASP, 6 runs (212 atoms): 1,378 to 12,624 s each on 32 vCPUs (AMD EPYC, Intel Xeon).", "LDA single point with optical matrix elements, in VASP, 6 runs (212 atoms): 1,866 to 22,187 s each on 32 vCPUs (AMD EPYC, Intel Xeon)."]}